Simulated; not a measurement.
{"formula": "La2Au2In3", "space_group": "C2/m", "property": "optical response and colour of a metal", "method": {"name": "r²SCAN", "program": "dft", "known_error": "In our tests on 21 metals, its reflectance near 633 nm missed the measured one by 4 percentage points in the median, but by 19 to 28 in copper, TiN and AuAl₂, and in an earlier test by 38 in VN."}, "notes": ["The spectrum is that of independent particles, without local fields or spin–orbit coupling. The free electrons' damping isn't calculated, but taken as 0.1 eV. The transitions between bands are smeared by 0.1 eV, and their lifetimes, which would smooth peaks and dips, are left out.", "A reflectance is a flat surface's at normal incidence, and the colour is that of its mirror reflection in daylight. They and ε are means over polarisations. The film is free-standing and has that mean ε, and the sunlight is AM1.5G. The sphere is far smaller than the wavelength, and a value for a range is a mean over photon energy.", "r²SCAN puts the filled d bands of Au too high, so any transitions from them begin too low, in a true metal by some tenths of an eV. r²SCAN misplaces the f levels of La, so the transitions from or to them are unreliable.", "The lowest plasmon is taken as the first energy at which ε₁ rises through zero with an ε₂ under 2, or under 5 if that zero is sharp. The strongest peak of energy loss can lie far higher. Over 8 eV ε₁ often grazes zero, so the plasmon can be many eV wide, and another zero could have counted. Its energy hasn't been tested against measurement."], "values": {"unscreened_plasma_energy_of_free_electrons_eV": 3.69, "least_unscreened_plasma_energy_over_polarisations_eV": 3.42, "polarisation_of_plasmon_and_onset": "in the direction in which the crystal conducts best", "lowest_plasmon_eV": 11.79, "interband_onset_eV": null, "reflectance_percent": {"450 nm": 51, "550 nm": 58, "633 nm": 59, "650 nm": 60}, "permittivity_at_633_nm": {"ε1": -5.9, "ε2": 19}, "interband_ε2": {"0.5 eV": 73, "0.75 eV": 55, "1 eV": 39, "1.25 eV": 29, "1.5 eV": 25, "2 eV": 19, "3 eV": 11, "5 eV": 6.6}, "plasmonic_quality_−ε1/ε2_at_633_nm": 0.3, "colour_CIELAB": {"L*": 81, "a*": 0, "b*": 6, "C*": 6}, "sunlight_absorbed_by_an_opaque_piece_percent": 39, "daylight_through_a_10_nm_film_percent": 27, "width_of_hyperbolic_range_eV": 0.0, "absorption_of_a_small_sphere_in_water_um2_per_um3": {"400 to 700 nm": 19, "700 to 1350 nm": 5.2}, "mean_interband_ε2_from_800_to_2500_nm": 42}, "structure": {"cell": {"a": 11.035, "b": 4.659, "c": 7.455, "beta": 111.88}, "sites": [["La", "4i", 0.3521, 0, 0.2122], ["Au", "4i", 0.3424, 0, 0.77], ["In", "2a", 0, 0, 0], ["In", "4i", 0.1101, 0, 0.4326]], "relaxed_in": "r²SCAN", "starting_structure": "a calculated one from the Alexandria database"}, "ground_state": {"method": "r²SCAN", "program": "dft", "energy_above_hull_meV_per_atom": 68, "magnetic_order": "none"}, "notes_on_the_results": {"notes": ["The free electrons' plasma energy is 3.69 eV (4.1 at 40° from a, 3.5 at 18° from c and 3.4 along b). The plasmon is given for light polarised in the direction in which the crystal conducts best. With the transitions between bands, the lowest plasmon lies at 11.79 eV, where that polarisation's ε₁ rises through zero and ε₂, with the free electrons' part, is 0.70.", "For light polarised in the direction in which the crystal conducts best, the ε₂ of the transitions between bands is already over 1 at 0.3 eV, the lowest energy that is looked at, so no onset is given. A clear window, in which it stays under 1 just above the plasmon, is looked for only where the plasmon lies under 5 eV.", "At 633 nm, by axis, ε is −12 + 21i at 56° from a, −7.2 + 19i along b and 1.7 + 18i at 34° from c. Depending on the polarisation, the reflectance runs from 51 to 66%, a contrast of 16 points by the unrounded values.", "The absorption of a small sphere of it in water has no strong, clear peak between 0.5 and 5 eV, but rises to 79 μm² per μm³ by 5 eV. The sphere's plasmon needs ε₁ near −3.5 and a small ε₂.", "From 3.17 eV to 3.89 eV, ε₁ is negative for one polarisation and positive for another, and that is the widest of several such stretches. But to count as hyperbolic it has to be larger in size than ε₂ in both, and no such range is 0.05 eV wide. Within that stretch it comes nearest at 3.64 eV, where ε is −4.1 + 10i at 35° from c and 1.1 + 11i along b."]}, "run_times": {"this_property": ["r²SCAN single point with independent-particle optics (7 atoms, 400 k-points, 200-point k-mesh for the optics, 125 bands, k·p interpolation between the k-points): 91 s on 4 vCPUs (AMD EPYC)."]}}